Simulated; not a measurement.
{"material": "amorphous SiO₂/largely crystalline HfO₂ with an oxide layer of 75% Ba and 25% Nb", "family": "dipole layers between amorphous silica and largely crystalline hafnia", "design": {"dopant": "Nb", "codopant": "Ba", "share": 75}, "added_cations_1e14_per_cm2": {"Ba": 5.44, "Nb": 1.81}, "method": "Learned potentials made this structure. NEP89 quenched the two films, and PET-MAD relaxed them, and then, with every mass set to 25 u, melted the middle of the stack at 5000 K, held it at 3200 K for 4.5 ps, cooled it to 1400 K in 9 ps and then to 100 K, and relaxed it. r²SCAN at 500 eV (PAW, Γ point, dipole correction) then relaxed it for up to 12 steps, towards 0.12 eV/Å. Atoms tagged 0 stayed where the potentials put them, and those tagged 2 moved as one body. The undoped stacks' and crystalline oxides' values were calculated beforehand in the DFT code, with the same PAW files. A threshold shift is the vacuum step of a blank, which is the same stack with a layer of HfO₂, less this stack's.", "check_against_measurements": "This method missed its check: for six elements, differences between mean shifts were 0.32 V off, where 0.25 was allowed and predicting no change gives 0.44. That supports a large change's direction, and not its size. The other quantities are unchecked. No measured shift was compared for Ba. No measured shift was compared for Nb.", "limits": "There is no silicon channel, gate metal or fixed charge, and the layer was put at the interface by hand. The potentials have no explicit long-range electrostatics. PET-MAD's energies favour large dipoles more than r²SCAN's do, so it probably exaggerates differences between layers. The slab's free faces can set its gap. The melt's height is fixed by an assumed volume for each oxide, which the added thickness mostly repeats.", "note": "This is one small glass. Its step scatters from glass to glass by 0.6 to 1.2 V, depending on the layer, so only the mean of many is a prediction. A state's shares are as the DFT code divides it among the atoms, and another division would give other shares.", "zero_of_the_shifts": "The blank only adds HfO₂ to HfO₂, which should shift nothing, yet its vacuum step lies 0.26 ± 0.05 V from that of the stack with no layer, for an unknown cause. So the zero of these shifts is unsure by about that much, and those from the blank were mostly more negative than the measured ones.", "threshold_shift_of_all_cells_V": {"mean": -1.18, "standard_error": 0.075, "cells": 127, "mean_from_the_stack_with_no_layer": -0.92}, "r2SCAN": {"vacuum_step_hafnia_less_silica_eV": -1.132, "slab_gap_eV": 3.688, "highest_filled_state_shares": {"Si": 0.03, "O": 0.94, "Hf": 0.0, "Ba": 0.03, "Nb": 0.0}, "lowest_empty_state_shares": {"Si": 0.0, "O": 0.37, "Hf": 0.06, "Ba": 0.04, "Nb": 0.52}, "threshold_shift_V": -0.287, "largest_force_left_eV_per_angstrom": 0.089, "dopants": {"Ba": {"effective_coordination_number": 6.41, "oxygen_bond_angstrom": 2.796, "share_of_its_oxygens_on_Si": 0.54, "share_of_its_oxygens_on_Hf": 0.43}, "Nb": {"effective_coordination_number": 4.54, "oxygen_bond_angstrom": 1.924, "share_of_its_oxygens_on_Si": 0.0, "share_of_its_oxygens_on_Hf": 0.7}}, "Si_O_Si_bridges": 43, "oxygens_on_one_Si": 10, "O_O_bonds": 0}, "structure_from_the_learned_potentials": {"cell_angstrom": [10.5, 10.5, 30.0], "elements": "Si O O Si Si Si Si O O Si Si O Si O O O O O O Si O O Si O O O O Si O Si O Si O O O O O O Si O O O Si O Si O Si Si O Si O Si Si O O Si O O O O O O O Si O Si O O O O O O O O O Hf Hf Hf O O O Hf O Hf O Hf O Hf Hf Hf O O O Hf O O Hf Hf O O Hf Hf O O O Hf O O Hf O O Hf O O O O O Hf Hf O O Hf O O Hf O O Hf Hf O O O O O O O O O O O Hf O O O Ba O Ba O O Nb O O O O O O Ba Ba O Ba Nb Ba O", "tags": "0001100000110101011101100110010111110111010011111000110111100100101010101212122222122221221121121121212111221112112121221122122221112112112111221111111111111111111", "positions_angstrom": [[0.76, 0.581, 6.045], [4.452, 4.374, 8.211], [8.65, 3.185, 6.934], [3.54, 3.622, 12.385], [9.716, 4.85, 10.634], [4.683, 7.5, 6.744], [5.706, 1.906, 6.138], [0.191, 9.733, 6.752], [2.17, 0.05, 5.392], [8.631, 1.666, 6.345], [5.908, 8.438, 10.089], [4.489, 7.691, 10.513], [9.533, 9.768, 7.894], [7.758, 3.85, 14.14], [4.379, 6.017, 6.132], [0.684, 4.516, 11.255], [1.183, 1.844, 6.97], [0.188, 8.798, 11.636], [8.664, 4.146, 11.654], [9.03, 0.637, 13.992], [5.341, 3.475, 5.873], [5.637, 9.844, 9.261], [9.975, 6.465, 17.226], [3.704, 10.429, 7.648], [3.813, 7.754, 8.1], [6.571, 8.487, 14.187], [9.583, 6.481, 10.718], [9.352, 4.511, 7.538], [2.787, 3.875, 6.234], [0.935, 4.987, 12.795], [4.206, 8.718, 5.754], [8.954, 3.526, 13.156], [10.269, 9.878, 9.32], [8.726, 6.259, 16.272], [10.224, 10.17, 14.413], [7.969, 10.354, 12.965], [7.197, 1.58, 5.595], [6.633, 8.744, 11.486], [3.243, 4.374, 9.351], [9.921, 3.213, 18.959], [8.646, 0.603, 7.587], [3.828, 4.081, 10.831], [1.56, 3.396, 7.182], [2.054, 3.38, 8.727], [3.223, 7.404, 9.531], [2.458, 4.646, 13.15], [9.966, 7.403, 12.001], [3.157, 0.83, 11.354], [1.956, 8.353, 9.81], [7.62, 7.162, 7.893], [9.89, 1.242, 5.352], [4.726, 0.668, 8.678], [7.419, 8.828, 12.891], [3.858, 10.326, 12.356], [8.622, 8.436, 7.89], [0.928, 9.471, 10.346], [6.891, 7.289, 9.374], [4.007, 1.279, 9.985], [4.771, 3.577, 13.387], [9.582, 4.357, 9.134], [0.354, 4.46, 6.903], [8.64, 7.705, 12.853], [4.675, 0.869, 5.418], [4.265, 4.461, 6.587], [8.132, 1.068, 15.288], [3.661, 10.243, 6.022], [2.661, 5.891, 9.502], [8.454, 5.859, 7.309], [0.61, 6.603, 12.89], [5.608, 1.663, 7.754], [2.801, 2.191, 12.188], [6.298, 7.531, 7.006], [4.613, 3.38, 19.01], [6.518, 1.579, 24.646], [7.484, 1.593, 20.594], [5.08, 1.578, 23.12], [5.892, 1.621, 19.122], [10.336, 5.073, 23.116], [6.192, 10.327, 22.833], [8.963, 5.072, 24.584], [3.667, 6.833, 22.641], [10.33, 1.577, 23.117], [1.951, 3.412, 18.99], [5.078, 8.579, 23.126], [3.665, 10.331, 22.638], [7.666, 10.326, 24.218], [8.925, 3.318, 22.633], [3.206, 6.847, 20.612], [7.668, 6.826, 24.218], [7.669, 3.323, 24.216], [1.999, 10.345, 18.994], [9.561, 6.286, 18.856], [3.707, 8.583, 24.598], [0.728, 4.999, 19.377], [7.443, 5.002, 20.667], [8.918, 6.828, 22.634], [3.346, 10.323, 20.613], [8.639, 10.373, 20.419], [1.266, 8.578, 24.645], [9.986, 5.036, 21.003], [2.416, 6.828, 24.223], [8.562, 3.3, 20.477], [6.201, 3.326, 22.825], [10.051, 1.546, 20.95], [4.562, 10.286, 18.993], [3.357, 3.366, 20.563], [0.952, 3.325, 22.825], [6.524, 5.074, 24.646], [0.839, 1.604, 19.249], [3.514, 0.022, 15.425], [6.998, 6.875, 19.065], [2.417, 3.325, 24.219], [4.444, 7.013, 19.048], [2.223, 8.631, 20.789], [0.945, 6.827, 22.832], [4.787, 8.646, 21.021], [0.943, 10.329, 22.832], [8.492, 6.78, 20.52], [2.413, 10.329, 24.222], [8.959, 8.578, 24.588], [2.943, 8.697, 17.326], [5.998, 8.64, 19.36], [3.708, 1.578, 24.594], [3.674, 3.324, 22.637], [5.891, 5.088, 19.158], [6.193, 6.828, 22.834], [1.272, 5.075, 24.645], [10.33, 8.578, 23.118], [5.085, 5.075, 23.121], [9.98, 10.447, 18.875], [5.14, 5.485, 17.183], [10.03, 8.482, 20.711], [8.915, 10.328, 22.631], [4.762, 5.13, 20.917], [2.242, 1.604, 20.747], [6.519, 8.577, 24.648], [1.692, 6.793, 19.165], [4.899, 1.46, 17.195], [1.266, 1.581, 24.647], [4.806, 1.576, 20.909], [0.834, 8.67, 19.116], [1.965, 1.517, 17.222], [3.712, 5.076, 24.59], [8.959, 1.572, 24.591], [8.273, 9.145, 16.382], [7.143, 10.331, 18.856], [6.144, 5.846, 14.242], [7.523, 8.638, 20.756], [1.707, 0.274, 10.834], [4.3, 7.36, 16.974], [7.12, 3.349, 18.725], [0.582, 5.239, 17.187], [10.348, 4.251, 13.744], [0.038, 8.009, 17.289], [5.763, 8.462, 17.155], [2.214, 5.052, 20.876], [3.065, 3.831, 16.552], [8.772, 3.461, 16.5], [9.379, 1.969, 13.099], [2.02, 9.042, 14.02], [3.37, 0.25, 17.219], [5.558, 1.031, 14.129], [3.816, 6.916, 15.272]]}, "structure_after_r2SCAN": {"cell_angstrom": [10.5, 10.5, 30.0], "elements": "Si O O Si Si Si Si O O Si Si O Si O O O O O O Si O O Si O O O O Si O Si O Si O O O O O O Si O O O Si O Si O Si Si O Si O Si Si O O Si O O O O O O O Si O Si O O O O O O O O O Hf Hf Hf O O O Hf O Hf O Hf O Hf Hf Hf O O O Hf O O Hf Hf O O Hf Hf O O O Hf O O Hf O O Hf O O O O O Hf Hf O O Hf O O Hf O O Hf Hf O O O O O O O O O O O Hf O O O Ba O Ba O O Nb O O O O O O Ba Ba O Ba Nb Ba O", "tags": "0001100000110101011101100110010111110111010011111000110111100100101010101212122222122221221121121121212111221112112121221122122221112112112111221111111111111111111", "positions_angstrom": [[0.76, 0.581, 6.045], [4.452, 4.374, 8.211], [8.65, 3.185, 6.934], [3.567, 3.631, 12.391], [9.754, 4.868, 10.615], [4.683, 7.5, 6.744], [5.706, 1.906, 6.138], [0.191, 9.733, 6.752], [2.17, 0.05, 5.392], [8.631, 1.666, 6.345], [5.907, 8.445, 10.076], [4.496, 7.692, 10.504], [9.533, 9.768, 7.894], [7.755, 3.713, 14.027], [4.379, 6.017, 6.132], [0.713, 4.513, 11.244], [1.183, 1.844, 6.97], [0.223, 8.806, 11.624], [8.686, 4.171, 11.611], [9.185, 0.628, 13.838], [5.341, 3.475, 5.873], [5.635, 9.85, 9.252], [9.92, 6.472, 16.993], [3.704, 10.429, 7.648], [3.813, 7.754, 8.1], [6.67, 8.645, 14.136], [9.647, 6.498, 10.677], [9.352, 4.511, 7.538], [2.787, 3.875, 6.234], [0.946, 4.983, 12.786], [4.206, 8.718, 5.754], [8.995, 3.487, 13.072], [10.278, 9.885, 9.313], [8.665, 6.276, 16.033], [10.361, 10.167, 14.295], [8.154, 10.356, 12.777], [7.197, 1.58, 5.595], [6.662, 8.762, 11.448], [3.244, 4.374, 9.352], [9.888, 3.205, 18.76], [8.646, 0.603, 7.587], [3.833, 4.091, 10.834], [1.56, 3.396, 7.182], [2.054, 3.38, 8.727], [3.226, 7.405, 9.529], [2.457, 4.621, 13.165], [10.01, 7.408, 11.975], [3.182, 0.84, 11.325], [1.973, 8.374, 9.803], [7.62, 7.162, 7.893], [9.89, 1.242, 5.352], [4.726, 0.668, 8.678], [7.504, 8.874, 12.811], [3.933, 10.305, 12.247], [8.622, 8.436, 7.89], [0.946, 9.495, 10.336], [6.885, 7.284, 9.368], [4.005, 1.321, 9.954], [4.785, 3.604, 13.407], [9.582, 4.357, 9.134], [0.354, 4.46, 6.903], [8.66, 7.677, 12.8], [4.675, 0.869, 5.418], [4.265, 4.461, 6.587], [8.258, 1.07, 15.11], [3.661, 10.243, 6.022], [2.661, 5.894, 9.5], [8.454, 5.859, 7.309], [0.644, 6.603, 12.867], [5.608, 1.663, 7.754], [2.856, 2.183, 12.2], [6.298, 7.531, 7.006], [4.568, 3.398, 18.792], [6.418, 1.581, 24.419], [7.409, 1.608, 20.4], [4.98, 1.58, 22.893], [5.839, 1.633, 18.923], [10.235, 5.075, 22.889], [6.092, 10.329, 22.606], [8.863, 5.074, 24.357], [3.566, 6.835, 22.414], [10.23, 1.579, 22.89], [1.908, 3.423, 18.754], [4.977, 8.581, 22.899], [3.564, 10.333, 22.411], [7.565, 10.328, 23.991], [8.824, 3.32, 22.406], [3.144, 6.846, 20.374], [7.568, 6.827, 23.991], [7.568, 3.324, 23.989], [1.939, 10.287, 18.749], [9.496, 6.305, 18.624], [3.606, 8.585, 24.371], [0.676, 5.001, 19.139], [7.374, 5.0, 20.456], [8.818, 6.83, 22.407], [3.271, 10.303, 20.375], [8.566, 10.394, 20.212], [1.166, 8.58, 24.418], [9.913, 5.05, 20.768], [2.315, 6.83, 23.996], [8.508, 3.302, 20.261], [6.101, 3.328, 22.598], [9.976, 1.54, 20.726], [4.509, 10.284, 18.764], [3.286, 3.375, 20.329], [0.851, 3.327, 22.598], [6.424, 5.076, 24.419], [0.806, 1.594, 18.996], [3.508, 0.226, 15.177], [6.933, 6.879, 18.868], [2.317, 3.327, 23.992], [4.367, 7.037, 18.786], [2.136, 8.622, 20.579], [0.844, 6.829, 22.605], [4.702, 8.633, 20.788], [0.842, 10.33, 22.605], [8.421, 6.78, 20.302], [2.313, 10.331, 23.995], [8.858, 8.579, 24.362], [2.988, 8.756, 16.922], [5.945, 8.652, 19.147], [3.608, 1.58, 24.367], [3.573, 3.326, 22.41], [5.857, 5.082, 18.945], [6.093, 6.83, 22.608], [1.171, 5.077, 24.418], [10.229, 8.58, 22.891], [4.984, 5.077, 22.894], [9.91, 10.43, 18.661], [5.181, 5.49, 16.959], [9.947, 8.478, 20.522], [8.814, 10.33, 22.404], [4.682, 5.155, 20.684], [2.176, 1.591, 20.489], [6.418, 8.579, 24.421], [1.646, 6.802, 18.928], [4.892, 1.49, 17.003], [1.166, 1.583, 24.42], [4.722, 1.575, 20.683], [0.737, 8.654, 18.938], [1.92, 1.522, 17.042], [3.612, 5.078, 24.363], [8.858, 1.574, 24.364], [8.313, 9.256, 16.283], [7.086, 10.356, 18.652], [6.425, 5.915, 14.275], [7.449, 8.653, 20.541], [1.72, 0.302, 10.821], [4.341, 7.375, 16.729], [7.087, 3.349, 18.519], [0.506, 5.236, 16.967], [10.328, 4.277, 13.72], [0.019, 7.998, 17.068], [5.796, 8.466, 16.945], [2.138, 5.056, 20.649], [3.185, 3.769, 16.284], [8.804, 3.408, 16.356], [9.54, 1.97, 12.955], [2.162, 8.979, 13.935], [3.343, 0.27, 16.977], [5.675, 1.082, 13.955], [3.947, 6.93, 15.013]]}, "run_times": ["melt and quench of 2 cells with the learned potential PET-MAD, 64 runs (163 atoms): 2,901 to 10,385 s each on 4 vCPUs (AMD EPYC, Intel Xeon).", "r²SCAN relaxation, 127 runs (163 atoms): 127 to 1,508 s each on 16 vCPUs (AMD EPYC, Intel Xeon).", "HSE06 single point, 4 runs (163 atoms): 476 to 915 s each on 16 vCPUs (AMD EPYC, Intel Xeon)."]}